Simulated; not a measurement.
{"formula": "K2CdO2", "space_group": "Pbcn", "property": "self-trapping of a carrier as a small polaron", "of": {"carrier": "electron"}, "method": {"name": "r²SCAN supercell at one k-point, searched from several distortions in PBEsol, with the carrier's self-interaction avoided by taking its energy from an orbital of the distorted, neutral cell and its forces from a run with a twentieth of it", "program": "VASP 6.6.1, with our DFT code for the permittivities", "known_error": "In 34 cases in oxides and halides, of which only three were free holes, it agreed with measurement on whether a carrier traps itself."}, "notes": ["A starting distortion around a single atom was calculated for K and Cd, and for no other element.", "The remaining notes are on the crystal's structure and ground state.", "The gap of an oxide of Zn, Cd, In or tetravalent Sn in r²SCAN is often half the real one."], "caution": "The crystal's structure or ground state is in some doubt; see the notes after the results.", "structure": {"cell": {"a": 9.974, "b": 6.173, "c": 6.196}, "sites": [["K", "8d", 0.1554, 0.102, 0.1087], ["Cd", "4c", 0, 0.5388, 0.25], ["O", "8d", 0.0992, 0.3003, 0.4794]], "relaxed_in": "r²SCAN", "starting_structure": "a measured one from the Crystallography Open Database"}, "values": {"trapping_energy_eV": 0.0}, "ground_state": {"method": "r²SCAN", "program": "our DFT code", "energy_above_hull_meV_per_atom": 0, "magnetic_order": "none"}, "notes_on_the_results": {"notes": ["The supercell has 80 atoms, and its images lie 12.3 Å apart. In that cell, at one mean-value k-point, away from Γ, VASP relaxed three starting distortions with PBEsol, in which none bound the electron, and then the likeliest of them with r²SCAN. In r²SCAN, at that k-point, the undistorted cell's lowest empty orbital is 46% on K, 36% on O and 18% on Cd, counting only what lies within spheres about the atoms, which would miss much of it if it is s-like.", "No self-trapped electron was found. From the likeliest starting structure it spread too far to count as localised in both functionals, even when the forces that it exerts on the atoms were artificially increased. So the trapping energy is given as 0. A large polaron, wider than the cell, isn't ruled out.", "The remaining notes are on the crystal's structure and ground state.", "Learned potentials relaxed some other structures of this formula and put them higher, and DFT didn't calculate them, so one may still be lower."]}, "run_times": {"this_property": ["Our DFT code, r²SCAN single point (20 atoms, 24 k-points): 21 s on 4 vCPUs (Intel Xeon).", "Our DFT code, r²SCAN DFPT Γ-point phonons, permittivity and Born charges with their ground state (20 atoms, 36 k-points, further k-points of its own for the field's response): 97 s on 16 vCPUs (AMD EPYC).", "pydefect, finite-size charge corrections: 3 s on 4 vCPUs (AMD EPYC)."]}}